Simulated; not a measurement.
{"formula": "Cs2LiAlBi2", "space_group": "Ibam", "property": "Bader charges", "method": {"name": "r²SCAN+rVV10, with Bader's analysis of the density", "program": "our DFT code", "known_error": "In our tests on over 100 crystals, our DFT code's and VASP's mean charges of an element differed by 0.01 e in the median, and by about 0.3 e at most, in perchlorates, where our DFT code's match a calculation with all the electrons."}, "notes": ["A Bader charge is not an oxidation state: in a salt it's usually smaller, and in an alloy it also counts how the atoms share the space.", "Our own script averages the atoms' charges, and gives any maximum of the density on a bond between two like atoms of a non-metal or metalloid to those atoms.", "The values leave out spin–orbit coupling.", "The remaining notes are on the crystal's structure and ground state.", "Without spin–orbit coupling, the gap in r²SCAN+rVV10 of a compound of Pb, Bi or Po can be far wider than the real one, as it is in PbTe and Bi₂Te₃.", "With spin–orbit coupling a gap in r²SCAN+rVV10 is usually too narrow, so it needn't be nearer the real one than the gap without."], "values": {"mean_charges_e": {"Cs": 0.67, "Li": 0.87, "Al": 1.34, "Bi": -1.77}, "mean_basin_volumes_Å3": {"Cs": 42.0, "Li": 4.5, "Al": 13.8, "Bi": 56.9}}, "structure": {"cell": {"a": 7.089, "b": 17.36, "c": 7.034}, "sites": [["Cs", "8j", 0.2318, 0.1724, 0], ["Li", "4a", 0, 0, 0.25], ["Al", "4b", 0.5, 0, 0.25], ["Bi", "8j", 0.2265, 0.4128, 0]], "relaxed_in": "r²SCAN+rVV10", "starting_structure": "a calculated one from the Alexandria database"}, "ground_state": {"method": "r²SCAN+rVV10", "program": "our DFT code", "energy_above_hull_meV_per_atom": 0, "magnetic_order": "none"}, "run_times": {"this_property": ["Our DFT code, r²SCAN+rVV10 single point with Bader charges (12 atoms, 120 k-points): 27 s on 4 vCPUs (AMD EPYC)."]}}